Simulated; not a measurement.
{"formula": "Zr8Al", "space_group": "I4/mmm", "property": "Bader charges", "method": {"name": "r²SCAN, with Bader's analysis of the density", "program": "our DFT code", "known_error": "In our tests on over 100 crystals, our DFT code's and VASP's mean charges of an element differed by 0.01 e in the median, and by about 0.3 e at most, in perchlorates, where our DFT code's match a calculation with all the electrons."}, "notes": ["A Bader charge is not an oxidation state: in a salt it's usually smaller, and in an alloy it also counts how the atoms share the space.", "Our own script averages the atoms' charges, and gives any maximum of the density on a bond between two like atoms of a non-metal or metalloid to those atoms.", "Electrons between the atoms, as in an electride, count as an atom's unless the density has a maximum there."], "values": {"mean_charges_e": {"Zr": 0.16, "Al": -1.27}, "mean_basin_volumes_Å3": {"Zr": 22.0, "Al": 24.9}, "electrons_outside_the_atoms_per_formula_unit": 0.05}, "structure": {"cell": {"a": 9.642, "c": 4.327}, "sites": [["Zr", "8h", 0.3383, 0.3383, 0], ["Zr", "8i", 0.3308, 0, 0], ["Al", "2a", 0, 0, 0]], "relaxed_in": "r²SCAN", "starting_structure": "a calculated one from the Alexandria database"}, "ground_state": {"method": "r²SCAN", "program": "our DFT code", "energy_above_hull_meV_per_atom": 47, "magnetic_order": "none"}, "notes_on_the_results": {"notes": ["The density has maxima away from the nuclei, whose 0.05 electrons per formula unit belong to no atom."]}, "run_times": {"this_property": ["Our DFT code, r²SCAN single point with Bader charges (9 atoms, 648 k-points): 41 s on 4 vCPUs (AMD EPYC)."]}}